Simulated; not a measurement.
{"formula": "PuOF2", "space_group": "C2/c", "property": "refractive index and optical absorption", "method": {"name": "r²SCAN by independent particles, moved to HSE06's gap, without excitons, local fields, phonons or spin–orbit coupling", "program": "dft", "known_error": "We have no test on magnets, and in our tests on 54 other crystals with direct gaps over 1.2 eV, it missed the refractive index measured below the gap by 3% on average."}, "notes": ["Spin–orbit coupling, which is left out, splits a partly filled f shell, and may change the gap and this spectrum markedly.", "The onsets share the error of HSE06's gap. We have no test on such magnets, and in our tests on four magnetic dioxides of actinides HSE06 missed the measured gap by 0.3 eV on average.", "The remaining notes are on the crystal's structure and ground state.", "A partly filled 5f shell has several states in r²SCAN, and a calculation can end in one that is up to 0.1 eV per atom above the lowest, with another gap and another ranking of the magnetic orders.", "r²SCAN puts the filled 5f levels of plutonium too high and the empty ones too low, so the real gap may be much wider than r²SCAN's, as it was by 1.5 to 2 eV in our tests of three dioxides.", "r²SCAN can choose the wrong magnetic order, or give one to a crystal that really has none."], "caution": "Some of these results are doubtful; see the notes after them.", "structure": {"cell": {"a": 7.12, "b": 9.195, "c": 4.257, "beta": 111.84}, "sites": [["Pu", "4e", 0, 0.1554, 0.25], ["O", "4e", 0, 0.9128, 0.25], ["F", "8f", 0.1622, 0.3569, 0.5636]], "relaxed_in": "r²SCAN", "starting_structure": "a calculated one from the Alexandria database"}, "values": {"refractive_index_at_long_wavelengths": 1.9, "electronic_permittivity": 3.62, "refractive_index_at_589_nm": 2.02, "refractive_index_at_589_nm_by_polarisation": {"nearly perpendicular to the bc plane": 1.74, "along b": 2.04, "at 6° from c": 2.24}, "birefringence_at_long_wavelengths": 0.361, "birefringence_at_589_nm": 0.498, "abbe_number": 7.4, "onset_of_direct_absorption_at_1_per_μm_eV": 2.8, "onset_above_band_gap_eV": 0.02, "onset_of_direct_absorption_at_10_per_μm_eV": 3.11, "direct_absorption_at_589_nm_per_μm": 0, "efficiency_of_an_ideal_solar_cell_0.5_μm_thick_by_direct_absorption_percent": 6.9}, "ground_state": {"method": "r²SCAN", "program": "dft", "energy_above_hull_meV_per_atom": 86, "magnetic_order": "ferromagnetic", "kind_of_order_is_decided_in_this_method": false}, "notes_on_the_results": {"notes": ["Every transition is moved up by 1.78 eV, which makes the least direct gap 2.77 eV, as in HSE06. That is also its band gap.", "The transition across r²SCAN's least direct gap, at Γ, is weak: its Kane energy 2|p|²/m is 0.05 eV, as a mean over polarisations. No transition at that point up to 3.0 eV higher has a mean Kane energy of 1 eV.", "Some polarisation reaches 1 per μm at 2.77 eV, and at 3.04 eV all of them do, a spread of 0.27 eV. The first polarisation lies nearly perpendicular to the ab plane and the last at 3° from a, 81° apart.", "Up to 10 eV, the mean ε₂, smoothed by 0.1 eV, has peaks of 3.3 at 3.3 eV, 2.3 at 6.7 eV and 2.6 at 8.6 eV.", "Sunlight (AM1.5G) offers 3.3 mA/cm² above the band gap of 2.77 eV, of which a film 500 nm thick on a mirror, with no reflection at its front, absorbs 3.0. With only the radiative loss of a perfect absorber with that gap, a film's efficiency would be 6.9%. That is as uncertain as the absorption near the edge.", "The shift exceeds the gap that it corrects, so the strength of the absorption near the edge is uncertain. Where that absorption is strong, the index is uncertain too, even at long wavelengths. In a magnet one shift for all transitions is crude, and those within an ion's own shell, which colour many such crystals, are missing. With Pu, spin–orbit coupling could lower the edge by anything from almost nothing to about 1.2 eV, and no value from this spectrum is corrected for that. If p, d or f levels of Pu form a band edge, spin–orbit coupling mixes them, which can brighten a weak or forbidden transition, though not one that parity forbids, and can shrink the spread between polarisations. r²SCAN misplaces the f levels of Pu, so the transitions from or to them are unreliable.", "The remaining notes are on the crystal's structure and ground state.", "The ground state's moments on plutonium are the spins alone, without the orbital moments that spin–orbit coupling brings. The real moments on plutonium, and their order, may be quite different, or they may vanish.", "The magnetic order is undecided, since the states that were compared may fill their orbitals differently."]}, "run_times": {"this_property": ["HSE06 single point with band energies, 2 runs (8 atoms, 75 k-points, bands at 6 k-points, spin-polarised): 3.7 to 4.0 min each on 16 vCPUs (Intel Xeon).", "PBEsol+U single point, 2 runs (8 atoms, 24 k-points, spin-polarised): 11 to 52 s each on 4 vCPUs (Intel Xeon).", "PBEsol+U search for the lowest filling of the orbitals (8 atoms, 24 k-points, spin-polarised, light settings): 1.7 min on 4 vCPUs (Intel Xeon).", "r²SCAN single point with independent-particle optics, 2 runs (8 atoms, 324 k-points, spin-polarised): 56 s (1 k-point for the optics, 36 empty bands) and 2.7 min (52 empty bands, k·p interpolation between the k-points) on 16 vCPUs (Intel Xeon).", "Together these used 3.2 vCPU-hours."]}}